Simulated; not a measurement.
{"formula": "Cu3GeO2(PO4)2", "space_group": "P2_1/m", "property": "lattice thermal conductivity", "of": {"temperature_K": 300}, "method": {"name": "the phonons' Boltzmann equation with three-phonon, four-phonon and isotope scattering but none by spins, and wave-like tunnelling between branches, on forces from r²SCAN", "program": "The DFT code, and phono3py 4.13, with our own scripts for the force constants, the four-phonon rates and the isotopes' scattering", "known_error": "In our test of r²SCAN near 300 K on 44 crystals that are bonded in three dimensions, it lay typically 13% above single crystals' measured values and 50% above polycrystals', and one in ten was off by a factor of 2. None of those was a metal or a magnet, or held hydrogen. Our first tests had four-phonon rates from the quartic constants alone. With this record's method, on r²SCAN's or r²SCAN+rVV10's forces from the DFT code, 68 crystals' conductivities near 300 K lay a median of 12% above their measured values, and missed them by a factor of 1.3 on average. Most of those have no molecular ion."}, "notes": ["The crystal is taken as perfectly ordered, and any mixing of its elements on one kind of site, as in a solid solution, would usually lower the conductivity, and greatly if their masses differ widely.", "The conductivity is a mean over directions, for the perfect lattice as it is at 0 K, whether or not that survives to this temperature.", "The force constants were fitted to the forces in 36 randomly displaced supercells, with Born charges found by perturbation theory with PBEsol+U, on the crystal as relaxed in that, with a U of 7 eV on Cu.", "The forces are those of the antiferromagnetic state that was calculated, at 0 K. Heat that the spins carry is left out, and so is their scattering of phonons. That scattering would lower the lattice's part, above all where the spins are disordered. In our test at 300 K, MnF₂, MnO and MnTe, and NiO and Fe₂O₃ with a U, came out at 0.7 to 1.4 times their measured conductivities, but Cr₂O₃ at 3.4 times.", "The strongest bonds set the cubic forces' share, which says little of a loosely held atom.", "The carriers' medians are weighted by the heat that each mode carries, and that of the free path needn't be the product of the other two. These medians follow whichever modes still carry the heat, so more scattering can raise them.", "Branches are counted from the lowest at each wavevector.", "The phonons' mesh has 135 wavevectors, and a listed mode's share of the heat is that of all its equivalent wavevectors together. The modes nearest Γ also stand for the longer waves that the mesh misses, so their shares, and those of the lowest frequencies, depend on the mesh. The four-phonon rates are sampled at random, so the lifetime and share of a mode that is scattered mostly that way can be far off.", "Tunnelling between branches is in the conductivity, and is left out of the shares of the heat and of the medians.", "The grains' walls are taken to scatter every phonon. The values by axis within one grain have the bulk crystal's tunnelling.", "An element's sites are numbered in the order in which the structure lists them.", "The heat capacity and the diffusivity too are the vibrations' alone.", "Wavevectors q are in the reciprocal axes of the conventional cell.", "The remaining notes are on the crystal's structure and ground state.", "r²SCAN can choose the wrong magnetic order, or give one to a crystal that really has none."], "caution": "The crystal's structure or ground state is in some doubt; see the notes after the results.", "values": {"conductivity_W_per_m_K": 2.8, "conductivity_by_axis_W_per_m_K": {"a": 3.2, "b": 2.8, "c": 2.2}, "principal_conductivities_W_per_m_K": [2.1, 2.8, 3.4], "isotopically_pure_conductivity_W_per_m_K": 2.8, "conductivity_in_100_nm_grains_W_per_m_K": 2.3, "conductivity_by_axis_within_one_100_nm_grain_W_per_m_K": {"a": 2.4, "b": 2.4, "c": 1.8}, "frequency_below_which_heat_is_carried_in_100_nm_grains_cm-1": {"50%": 71, "90%": 221}, "percent_of_heat_by_the_lowest_three_branches_in_100_nm_grains": 50, "lattice_thermal_diffusivity_mm2_per_s": 1.1, "isochoric_heat_capacity_MJ_per_m3_K": 2.52, "heat_carriers": {"median_free_path_nm": 17, "median_speed_km_per_s": 2.5, "median_lifetime_ps": 6.6, "percent_of_heat_capacity_that_carries_half_the_heat": 0.81}, "frequency_below_which_heat_is_carried_cm-1": {"50%": 56, "90%": 195}, "percent_of_heat_by_frequency_cm-1": {"0 to 50": 39, "50 to 100": 32, "100 to 150": 13, "150 to 200": 6, "200 to 250": 3, "250 to 300": 2, "over 300": 4}, "percent_of_heat_by_branch": {"1": 20, "2": 25, "3": 15, "4": 2, "5": 3, "6": 3, "7 to 96": 32}, "modes_that_carry_the_most_heat": [{"branch": 3, "at": "q = (1/9, 0, −1/9)", "equivalent_wavevectors": 2, "frequency_cm-1": 42, "speed_km_per_s": 5.3, "lifetime_ps": 20, "percent_of_heat": 6.2}, {"branch": 2, "at": "q = (1/9, 0, −1/9)", "equivalent_wavevectors": 2, "frequency_cm-1": 28, "speed_km_per_s": 3.5, "lifetime_ps": 27, "percent_of_heat": 3.7}, {"branch": 2, "at": "q = (0, 1/5, 1/3)", "equivalent_wavevectors": 4, "frequency_cm-1": 50, "speed_km_per_s": 3.2, "lifetime_ps": 13, "percent_of_heat": 3.6}, {"branch": 1, "at": "q = (1/9, 1/5, −1/9)", "equivalent_wavevectors": 4, "frequency_cm-1": 32, "speed_km_per_s": 2.6, "lifetime_ps": 25, "percent_of_heat": 3.4}, {"branch": 2, "at": "q = (0, 1/5, 0)", "equivalent_wavevectors": 2, "frequency_cm-1": 31, "speed_km_per_s": 3.9, "lifetime_ps": 19, "percent_of_heat": 3.2}, {"branch": 2, "at": "q = (1/9, 1/5, −1/9)", "equivalent_wavevectors": 4, "frequency_cm-1": 37, "speed_km_per_s": 3.0, "lifetime_ps": 16, "percent_of_heat": 3.0}, {"branch": 2, "at": "q = (0, 0, 1/3)", "equivalent_wavevectors": 2, "frequency_cm-1": 38, "speed_km_per_s": 3.3, "lifetime_ps": 15, "percent_of_heat": 3.0}, {"branch": 3, "at": "q = (0, 1/5, 0)", "equivalent_wavevectors": 2, "frequency_cm-1": 49, "speed_km_per_s": 4.8, "lifetime_ps": 10, "percent_of_heat": 2.6}], "heat_capacity_weighted_anharmonic_linewidth_percent_of_frequency": 2.2, "cubic_forces_at_classical_thermal_displacements_percent_of_harmonic": 15, "four_phonon_percent_of_heat_carrying_phonons_scattering": 15, "tunnelling_percent_of_conductivity": 16}, "structure": {"cell": {"a": 4.665, "b": 8.295, "c": 9.607, "beta": 104.33}, "sites": [["Cu", "2a", 0, 0, 0], ["Cu", "4f", 0.0562, 0.0656, 0.3326], ["Ge", "2e", 0.313, 0.25, 0.8235], ["P", "2e", 0.5032, 0.25, 0.1323], ["P", "2e", 0.5927, 0.25, 0.5464], ["O", "2e", 0.2967, 0.25, 0.43], ["O", "2e", 0.52, 0.25, 0.6966], ["O", "2e", 0.605, 0.25, 0.9859], ["O", "2e", 0.7947, 0.25, 0.2501], ["O", "4f", 0.1129, 0.0749, 0.8271], ["O", "4f", 0.232, 0.5984, 0.4657], ["O", "4f", 0.325, 0.0978, 0.1387]], "relaxed_in": "r²SCAN", "starting_structure": "a calculated one from the Materials Project"}, "ground_state": {"method": "r²SCAN", "program": "dft", "energy_above_hull_meV_per_atom": 17, "magnetic_order": "antiferromagnetic"}, "notes_on_the_results": {"notes": ["The isotopes' scattering is by Tamura's formula, with each atom's density of modes from our own sum over 10,416 wavevectors, in place of phono3py's widths.", "The four-phonon rates are our own sum of the golden rule. Beside the quartic constants, their amplitude has the cubic ones in second order, which cancel much of the quartic term where stiff bonds swing.", "Resonances, which the three-phonon rates already count, are subtracted from the four-phonon ones, and a rate that then falls below zero is set to zero.", "The direction of the lowest principal value lies 12° from c.", "The conductivity along c may not be converged, since the mesh of phonons has no more wavevectors along c than the coarser one that checks it.", "The value along b is rough, since in the relaxation-time approximation it changes by 22% between a coarser mesh of phonons and this one.", "The conductivity would be 16% higher without four-phonon scattering, and unchanged in the relaxation-time approximation.", "Our own correction for the longest sound waves, which phono3py's mesh samples poorly, gives 14% of the conductivity.", "Tunnelling isn't calculated again for the mean values without four-phonon scattering, with one isotope of each element and in grains, but is held at 0.45 W/(m K).", "By the fitted force constants, the lowest optical mode at Γ is 63 cm⁻¹, with 93% of its kinetic energy on Cu (88% on Cu2); and the lowest mode of the waves that double the cell, at q = (1/2, 0, 1/2), is 42 cm⁻¹, with 58% of its kinetic energy on Cu (49% on Cu2) and 35% on O (19% on O2).", "A separate calculation of its harmonic spectrum, by frozen waves, found no imaginary mode at its own wavevectors.", "The remaining notes are on the crystal's structure and ground state.", "Without a U, the gap in r²SCAN of a compound with moments on an open d shell can be several times too narrow."]}, "run_times": {"this_property": ["Drawing of randomly displaced supercells: 8 s on 4 vCPUs (AMD EPYC).", "r²SCAN single point, 40 runs (spin-polarised): from 92 s (256 atoms, 2 k-points) to 8.9 min (320 atoms, 2×2×2 k-mesh) on 16 vCPUs (AMD EPYC), summing to 2.2 h.", "PBEsol+U single point, 3 runs (64 atoms, spin-polarised): from 18 s (18 k-points) to 48 s (60 k-points) on 16 vCPUs (AMD EPYC), summing to 86 s.", "PBEsol+U search for the lowest filling of the orbitals (64 atoms, 6 k-points, spin-polarised, light settings): 36 s on 16 vCPUs (AMD EPYC).", "PBEsol+U relaxation (64 atoms, 18 k-points, spin-polarised, 7 steps): 50 s on 16 vCPUs (AMD EPYC).", "PBEsol+U single point with band energies, 3 runs (64 atoms, 60 k-points, spin-polarised): from 1.7 min (bands at 10 k-points) to 3.4 min (bands at 15 k-points) on 16 vCPUs (AMD EPYC), summing to 7.0 min.", "PBEsol+U DFPT permittivity and Born charges with their ground state (64 atoms, 24 k-points, 96-point k-mesh for the field's response in a reduced basis, spin-polarised): 21 min on 32 vCPUs (AMD EPYC).", "phono3py and our own script, phonon Boltzmann transport with three-phonon scattering and randomly sampled four-phonon processes, after a fit of force constants to given forces (32 atoms, 135 three-phonon q-points): 17 min on 16 vCPUs (AMD EPYC).", "Together these used 54 vCPU-hours."]}}